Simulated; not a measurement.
{"formula": "Ba2Pd5Sb", "space_group": "I4mm", "property": "relaxed structure and formation energy", "method": {"name": "r²SCAN", "program": "dft", "known_error": "On alloys and other crystals with few anions or none in our tests, it missed measured formation enthalpies by 0.05 eV per atom and volumes by 1.5% on average. Its competing phases and elements may have used any of our builds. Put on one zero, their energies agreed within 0.13 meV per atom in nine of ten, but about one magnetic run in fifty ended in another state."}, "notes": ["A learned potential took the relaxation's first steps, and DFT finished it. No distortion of lower symmetry was looked for, except any that an order of spins or orbitals brings, so the crystal may be unstable against one.", "The values with spin–orbit coupling rest on a further run, with no atom moved. All the others leave it out.", "The hull is built from a list of measured and predicted phases of these elements, in the same method. Most of those were relaxed by a learned potential and then loosely by DFT, which in a few left the potential's cell as it was.", "In our tests the cohesive energies of 22 transition metals missed by 0.4 eV per atom on average, and a compound carries its elements' errors in proportion.", "The states at the Fermi level are averaged over about 0.1 eV.", "A label such as Pd1 counts that element's sites, in the structure's order.", "The formation energy is relative to bcc Ba, fcc Pd (ferromagnetic in r²SCAN, unlike the real metal; the moments lower that metal by about 10 meV per Pd atom) and rhombohedral Sb.", "Our list of phases has no other structure of this formula, so none was compared."], "values": {"formation_energy_eV_per_atom": -0.629, "energy_above_hull_meV_per_atom": 76, "cohesive_energy_eV_per_atom": 4.02, "band_gap_eV": 0.0, "states_at_fermi_level_per_eV_per_atom": 0.48, "unenhanced_sommerfeld_coefficient_mJ_per_K2_per_mol_of_atoms": 1.12, "density_g_per_cm3": 7.73, "volume_Å3_per_atom": 24.92, "magnetic_order": "none", "formation_energy_with_spin_orbit_eV_per_atom": -0.624, "band_gap_with_spin_orbit_eV": 0.0, "states_at_fermi_level_with_spin_orbit_per_eV_per_atom": 0.48, "dimensions_of_bonding": 3, "is_polar": true, "nearest_neighbours_Å": {"Pd–Sb": 2.59, "Ba–Pd": 3.2}, "neighbours": {"Ba": "10 Pd (2 at 3.20, 4 at 3.36 and 4 at 3.39 Å)", "Pd1": "1 Sb at 2.61 Å, 4 Pd at 2.73 Å and 4 Ba at 3.20 Å", "Pd2": "1 Sb at 2.59 Å, 3 Pd (2 at 2.69 and 1 at 2.73 Å) and 4 Ba (2 at 3.36 and 2 at 3.39 Å)", "Sb": "5 Pd (4 at 2.59 and 1 at 2.61 Å) [square pyramid]"}, "shortest_distances_of_other_pairs_Å": {"Ba–Sb": 3.77}, "lowest_mixture_of_other_formulas": [{"formula": "BaPd3Sb", "space_group": "I4_1md", "share_of_atoms": 0.625, "formation_energy_eV_per_atom": -0.74, "structure_is_by_analogy": true}, {"formula": "BaPd2", "space_group": "Fd-3m", "share_of_atoms": 0.375, "formation_energy_eV_per_atom": -0.648, "structure_is_from": "the Materials Project"}], "energy_above_that_mixture_meV_per_atom": 76}, "structure": {"cell": {"a": 6.297, "c": 10.054}, "sites": [["Ba", "4b", 0, 0.5, 0], ["Pd", "2a", 0, 0, 0.054], ["Pd", "8c", 0.2139, 0.2139, 0.2483], ["Sb", "2a", 0, 0, 0.7941]], "relaxed_in": "r²SCAN", "before_relaxation": {"source": "a calculated one from the Alexandria database", "space_group": "I4mm", "cell": {"a": 6.348, "c": 10.219}, "sites": [["Ba", "4b", 0, 0.5, 0], ["Pd", "2a", 0, 0, 0.0555], ["Pd", "8c", 0.2155, 0.2155, 0.2482], ["Sb", "2a", 0, 0, 0.7982]]}}, "notes_on_the_results": {"notes": ["No lower state came from starting with parallel spins."]}, "run_times": {"relaxation_and_ground_state": ["The learned potential PET-MAD, first guess at the structure, which DFT may not use (8 atoms): 23 s on 4 vCPUs (Intel Xeon).", "r²SCAN single point, 5 runs (8 atoms): from 8 s (200 k-points, light settings) to 30 s (432 k-points) on 4 vCPUs (AMD EPYC), summing to 1.7 min.", "r²SCAN relaxation (8 atoms, 200 k-points, 5 steps): 22 s on 4 vCPUs (AMD EPYC).", "r²SCAN single point with band energies (8 atoms, 245 k-points, bands at 105 k-points): 36 s on 4 vCPUs (AMD EPYC).", "r²SCAN single point with density of states (8 atoms, 5×5×5 k-mesh, 10×10×10 k-mesh for the density of states): 26 s on 4 vCPUs (AMD EPYC).", "r²SCAN+SOC single point with density of states (8 atoms, 5×5×5 k-mesh, 10×10×10 k-mesh for the density of states): 24 s on 16 vCPUs (AMD EPYC).", "Together these used 20 vCPU-minutes."]}}